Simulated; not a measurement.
{"formula": "Sm3OsO7", "space_group": "Cmcm", "property": "relaxed structure and formation energy", "method": {"name": "r²SCAN", "program": "our DFT code", "known_error": "On compounds of trivalent lanthanides with 4f in the core in our tests, it missed measured volumes by 1.5% and five formation enthalpies by 0.1 eV per atom on average. Its competing phases and elements may have used any of our builds. Put on one zero, their energies agreed within 0.13 meV per atom in nine of ten, but about one magnetic run in fifty ended in another state."}, "notes": ["The values with spin–orbit coupling rest on a further run, with no atom moved and the spins started along c. All the others leave it out. In our tests on six compounds, our DFT code and VASP differed by 0.01 eV per atom on average in the coupling's effect on the formation energy.", "The hull is built from a list of measured and predicted phases of these elements, in the same method. Most of those were relaxed by a learned potential and then loosely by DFT, which in a few left the potential's cell as it was.", "A label such as Sm1 counts that element's sites, in the structure's order.", "The formation energy is relative to rhombohedral Sm, hcp Os and O₂ molecules.", "Sm is calculated as trivalent, with its 4f electrons held in the core, so their moment and levels are left out. Its PAW file is pslibrary's, regenerated with an added f projector that was set by agreement with VASP.", "Holding 4f in the core leaves false steps in formation energy from one lanthanide to the next. In our tests against measurement, and relative to La₂O₃, the sesquioxides in plain r²SCAN are bound too weakly by 0.4 eV for each Pr, 0.25 for Nd and 0.1 for Sm, and too strongly by up to 0.1 for Tb to Er and 0.2 for Tm. Gd's and Lu's, with 4f in the valence, are 0.15 and 0.2 too weak on that scale. The steps are smaller in alloys. The energy above the hull mostly cancels these steps. A frozen 4f shell overstates the lanthanides' contraction. In our r²SCAN tests against measured cells, insulators' volumes were typically 2% too large with Pr or Nd and 1 to 2% too small with Dy to Tm, against 0.5% too large with Y, La or Lu. Sm's empty 4f level may really lie below the conduction band, and narrow the gap.", "Its gap is called direct or indirect in the zone of the magnetic cell, which is twice as large as the crystal's primitive cell and folds its bands.", "With spin–orbit coupling a gap in r²SCAN is usually too narrow, so it needn't be nearer the real one than the gap without.", "Its values with spin–orbit coupling are our DFT code's without it, plus the changes that VASP finds in r²SCAN, since our DFT code can't add it with our PAW files that hold 4f electrons in the core.", "The magnetic orders were compared without spin–orbit coupling, which is strong on Os, and can change which is lowest.", "r²SCAN can choose the wrong magnetic order, or give one to a crystal that really has none."], "caution": "Some of these results are doubtful; see the notes after them.", "structure": {"cell": {"a": 10.755, "b": 7.398, "c": 7.473}, "sites": [["Sm", "4a", 0, 0, 0], ["Sm", "8g", 0.2252, 0.3, 0.25], ["Os", "4b", 0, 0.5, 0], ["O", "4c", 0, 0.424, 0.25], ["O", "8g", 0.1321, 0.0251, 0.25], ["O", "16h", 0.126, 0.3114, 0.5367]], "relaxed_in": "r²SCAN", "before_relaxation": {"source": "a measured one from the Crystallography Open Database", "space_group": "Cmcm", "cell": {"a": 10.763, "b": 7.377, "c": 7.456}, "sites": [["Sm", "4a", 0, 0, 0], ["Sm", "8g", 0.2261, 0.3001, 0.25], ["Os", "4b", 0, 0.5, 0], ["O", "4c", 0, 0.4199, 0.25], ["O", "8g", 0.1318, 0.0252, 0.25], ["O", "16h", 0.1274, 0.3147, 0.5371]]}}, "values": {"formation_energy_eV_per_atom": -2.994, "energy_above_hull_meV_per_atom": 5, "band_gap_eV": 1.28, "gap_is_direct": false, "least_direct_gap_eV": 1.31, "density_g_per_cm3": 8.42, "volume_Å3_per_atom": 13.51, "magnetic_order_without_4f_moments": "antiferromagnetic", "kind_of_order_is_decided_in_this_method": true, "net_moment_without_4f_moments_μB_per_formula_unit": 0.0, "formation_energy_with_spin_orbit_eV_per_atom": -2.983, "band_gap_with_spin_orbit_eV": 0.94, "dimensions_of_bonding": 3, "is_polar": false, "nearest_neighbours_Å": {"Os–O": 1.95, "Sm–O": 2.27}, "neighbours": {"Sm1": "8 O (4 at 2.35 and 4 at 2.69 Å) [SmO₈ cube]", "Sm2": "7 O at 2.27 to 2.59 Å [distorted SmO₇ pentagonal bipyramid; 2 more O at 3.46 Å]", "Os": "6 O (2 at 1.95 and 4 at 1.96 Å) [OsO₆ octahedron, angles 86 to 94°]", "O1": "2 Os at 1.95 Å (146° apart) and 2 Sm at 2.59 Å", "O2": "4 Sm (2 at 2.27 and 2 at 2.35 Å)", "O3": "1 Os at 1.96 Å and 3 Sm (1 at 2.39, 1 at 2.40 and 1 at 2.69 Å)"}, "shortest_distances_of_other_pairs_Å": {"Sm–Os": 3.4, "Sm–Sm": 3.74, "Os–Os": 3.74}, "lowest_mixture_of_other_formulas": [{"formula": "Sm5Os2O12", "space_group": "C2/m", "share_of_atoms": 0.518, "formation_energy_eV_per_atom": -2.91, "structure_is_from": "OQMD"}, {"formula": "Sm6OsO12", "space_group": "R-3", "share_of_atoms": 0.345, "formation_energy_eV_per_atom": -3.232, "structure_is_from": "OQMD"}, {"formula": "Sm3Os2O10", "space_group": "C2/m", "share_of_atoms": 0.136, "formation_energy_eV_per_atom": -2.503, "structure_is_by_analogy": true}], "energy_above_that_mixture_meV_per_atom": -28}, "measured": ["Measured at an unlisted temperature: a = 10.763 Å, b = 7.377 Å and c = 7.456 Å (Gemmill et al., Inorganic Chemistry 44, 7047, 2005; COD 4343855). The relaxed volume is 0.4% larger. In the measured cell, the relaxed fractional coordinates put every atom within 0.03 Å of its measured place.", "Measured: volume 13.45 Å³/atom (diffraction)."], "notes_on_the_results": {"notes": ["A learned potential took the relaxation's first steps, and DFT finished it. Its relaxation looked for no distortion of lower symmetry, except any that an order of spins or orbitals brings. A separate calculation of its harmonic phonons, in the same method, gave an imaginary mode. That may mean that the crystal would distort at 0 K, but in a metal or a magnet it can also be only an error of that calculation. These values are for the structure as given.", "Through its 8 O, Sm1 shares edges with 10 Sm and 2 Os. Through its 7 O, Sm2 shares edges with 6 Sm and 2 Os, and corners with 3 Sm and 2 Os. Through its 6 O, Os shares edges with 6 Sm, and corners with 4 Sm and 2 Os (Os–O–Os 146°).", "The crystal lies 5 meV per atom above another structure of this formula, in space group Pna2_1. That structure has a formation energy of −2.999 eV per atom and 13.5 Å³ per atom, and is listed with 88 atoms in its primitive cell. On its own mesh of k-points, that structure's gap is 1.1 eV in r²SCAN (a full calculation may find another magnetic order, and a gap that differs by about 1 eV). The Materials Project or the COD lists a sample in that space group.", "The relaxed crystal is itself among the listed phases, one from the Materials Project, and the Materials Project or the COD lists a sample in its space group.", "In VASP's r²SCAN, the gap with spin–orbit coupling is 1.00 eV, against 1.34 eV without it. Its band edges weren't searched for again with spin–orbit coupling, so its gap with that may be too wide.", "Without a U, the gap in r²SCAN of a compound with moments on an open d shell can be several times too narrow."]}, "run_times": {"relaxation_and_ground_state": ["The learned potential PET-OMat, first guess at the structure, which DFT may not use (22 atoms): 12 s on 4 vCPUs (AMD EPYC).", "Our DFT code, r²SCAN single point, 4 runs (22 atoms): from 14 s (60 k-points, light settings) to 25 s (64 k-points, spin-polarised, light settings) on 4 vCPUs (AMD EPYC), summing to 78 s.", "Our DFT code, r²SCAN single point, 11 runs (spin-polarised): from 9 s (22 atoms, 60 k-points, light settings) to 45 s (44 atoms, 75 k-points) on 16 vCPUs (AMD EPYC), summing to 4.5 min.", "Our DFT code, r²SCAN relaxation, 3 runs (spin-polarised): from 19 s (22 atoms, 60 k-points, 5 steps) to 1.8 min (44 atoms, 24 k-points, 9 steps) on 16 vCPUs (AMD EPYC), summing to 2.7 min.", "Our DFT code, r²SCAN single point with band energies, 2 runs (44 atoms, 75 k-points, spin-polarised): 51 s (bands at 26 k-points) and 78 s (bands at 55 k-points) on 16 vCPUs (AMD EPYC)."]}}